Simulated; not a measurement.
{"formula": "Ca4Mg4O(PO4)4F3", "space_group": "C2", "property": "orbital make-up of the electronic states", "method": {"name": "r²SCAN, with Löwdin's projections of the states", "program": "our DFT code", "known_error": "In our tests on 61 crystals, our DFT code and VASP agreed within 0.05 eV on a centre and 1 point on a share nine times in ten, but another choice of orbitals often changes a share by 10 to 60% of itself, and typically moves a centre by 0.1 eV, or by 0.3 for an early metal's d and 0.7 for a metal's p."}, "notes": ["Our DFT code projects the states on free atoms' orbitals, made orthogonal by Löwdin's method, and our own script averages over energy, so counts and shares are approximate.", "A shell's centre is the mean energy of the middle 80% of its filled states, over all its element's atoms, and its marks are the means around their 10% and 90% points. Its count includes its share of the bonds, so a formally empty shell has one too.", "What a shell has below the lowest energy that is counted, as in the 2s bands of N, O and F, is left out, so its count can be short.", "Energies are from the valence-band top, and states are counted down to −12 eV. A shell may have gaps between its marks, so its centre is a mean and needn't be a level. Weight in a distant band can pull a mark far out, and the centre too.", "The shares of the highest filled and the lowest empty state are means over any states that are degenerate with them. Those within 0.3 eV can differ, since a flatter band nearby can outweigh that state.", "The rest of the states lies in shells that aren't named, such as most elements' outer s, or in no orbital, as between the atoms. Most metals' empty p shells aren't projected on, so their neighbours' counts and shares take in part of that weight.", "The empty d shell of Ca is projected on for the shares, and not for the counts.", "The d shell of Ca is wide enough to take in part of the neighbours' states, so its weight in the filled states can be too high.", "The remaining notes are on the crystal's structure and ground state.", "Where the moments lie on non-metals, the gap in r²SCAN can be far narrower than a hybrid functional's.", "r²SCAN can choose the wrong magnetic order, or give one to a crystal that really has none."], "caution": "The crystal's structure or ground state is in some doubt; see the notes after the results.", "structure": {"cell": {"a": 12.967, "b": 8.759, "c": 6.495, "beta": 95.39}, "sites": [["Ca", "2a", 0, 0, 0], ["Ca", "2b", 0, 0.4961, 0.5], ["Ca", "4c", 0.2452, 0.3225, 0.2443], ["Mg", "4c", 0.1249, 0.1586, 0.6235], ["Mg", "4c", 0.1278, 0.6594, 0.1227], ["P", "2a", 0, 0.3388, 0], ["P", "2b", 0, 0.8383, 0.5], ["P", "4c", 0.2483, 0.4801, 0.7475], ["O", "2a", 0, 0.7456, 0], ["O", "4c", 0.0604, 0.4384, 0.1675], ["O", "4c", 0.0605, 0.9389, 0.6664], ["O", "4c", 0.0766, 0.7312, 0.4017], ["O", "4c", 0.0789, 0.2325, 0.9073], ["O", "4c", 0.1704, 0.0851, 0.3404], ["O", "4c", 0.1695, 0.5893, 0.8358], ["O", "4c", 0.1894, 0.3798, 0.5783], ["O", "4c", 0.1962, 0.8779, 0.0832], ["F", "2b", 0, 0.242, 0.5], ["F", "4c", 0.2489, 0.0756, 0.7506]], "relaxed_in": "r²SCAN", "starting_structure": "a calculated one from the Alexandria database"}, "values": {"filled_shells": {"P 3p": {"electrons_per_atom": 1.0, "centre_eV": -4.59, "lower_mark_eV": -5.2, "upper_mark_eV": -2.7}, "O 2p": {"electrons_per_atom": 5.2, "centre_eV": -2.22, "lower_mark_eV": -5.4, "upper_mark_eV": -0.3}, "F 2p": {"electrons_per_atom": 5.8, "centre_eV": -3.5, "lower_mark_eV": -4.6, "upper_mark_eV": -2.0}}, "shares_within_0.3_eV_of_the_valence_band_top_percent": {"O 2p": 97, "Ca 3d": 2, "the rest": 1}, "shares_within_0.3_eV_of_the_conduction_band_bottom_percent": {"O 2p": 94, "Ca 3d": 2, "the rest": 3}, "shares_of_the_highest_filled_state_percent": {"O 2p": 97, "Ca 3d": 1, "F 2p": 1, "the rest": 1}, "shares_of_the_lowest_empty_state_percent": {"O 2p": 94, "Ca 3d": 2, "the rest": 3}, "other_spins_edge_below_the_valence_band_top_eV": 0.02, "other_spins_edge_above_the_conduction_band_bottom_eV": 4.64, "top_and_bottom_have_opposite_spins": false}, "ground_state": {"method": "r²SCAN", "program": "our DFT code", "energy_above_hull_meV_per_atom": 38, "magnetic_order": "ferromagnetic", "kind_of_order_is_decided_in_this_method": false}, "notes_on_the_results": {"notes": ["The remaining notes are on the crystal's structure and ground state.", "The magnetic order is undecided, since the lowest states are too close to rank with confidence."]}, "run_times": {"this_property": ["Our DFT code, r²SCAN single point with density of states, 2 runs (32 atoms, 4×4×4 k-mesh, 576-point k-mesh for the density of states, spin-polarised): 3.6 to 6.1 min each on 16 vCPUs (AMD EPYC).", "Of these, the runs added for the analysis of the shells (methods run: r²SCAN) used 58 vCPU-minutes.", "Of these, the runs added for the analysis of the band edges (methods run: r²SCAN) used 98 vCPU-minutes.", "A calculation may also rest on runs that weren't added for it."]}}